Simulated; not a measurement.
{"formula": "CrTi3V2(PO4)6", "space_group": "R3", "property": "refractive index and optical absorption", "method": {"name": "r²SCAN+U by independent particles, moved to HSE06's gap, without excitons, local fields, phonons or spin–orbit coupling", "program": "dft", "known_error": "We have no test on magnets, and in our tests on 54 other crystals with direct gaps over 1.2 eV, it missed the refractive index measured below the gap by 3% on average."}, "notes": ["HSE06 can hold up moments and open a false gap in a compound that is really a metal, as many with one d electron or a mixed valence are.", "The onsets share the error of HSE06's gap. In our tests on 44 magnetic insulators of 3d metals, HSE06 missed the measured gap, mostly an edge of absorption, by 0.7 eV on average, and was usually too wide.", "Coordinates of k are in the reciprocal axes of the conventional cell.", "The remaining notes are on the crystal's structure and ground state.", "In our tests on oxides, the gap in r²SCAN with a U missed measured ones by 0.5 eV on average, and was about as often too wide as too narrow.", "r²SCAN+U can choose the wrong magnetic order, or give one to a crystal that really has none."], "caution": "Some of these results are doubtful; see the notes after them.", "values": {"refractive_index_at_long_wavelengths": 1.89, "electronic_permittivity": 3.57, "refractive_index_at_589_nm": 1.94, "refractive_index_at_589_nm_by_polarisation": {"across c": 1.96, "along c": 1.9}, "birefringence_at_long_wavelengths": 0.192, "birefringence_at_589_nm": 0.057, "abbe_number": null, "onset_of_direct_absorption_at_1_per_μm_eV": 1.64, "onset_above_band_gap_eV": 0.01, "onset_of_direct_absorption_at_10_per_μm_eV": 1.64, "direct_absorption_at_589_nm_per_μm": 1.4, "efficiency_of_an_ideal_solar_cell_0.5_μm_thick_by_direct_absorption_percent": 20.1}, "structure": {"cell": {"a": 8.58, "c": 20.632}, "sites": [["Cr", "3a", 0, 0, -0.002], ["Ti", "3a", 0, 0, 0.2132], ["Ti", "3a", 0, 0, 0.5042], ["Ti", "3a", 0, 0, 0.7174], ["V", "3a", 0, 0, 0.3586], ["V", "3a", 0, 0, 0.8573], ["P", "9b", 0.0049, 0.2928, 0.1065], ["P", "9b", 0.0008, 0.7044, 0.6099], ["O", "9b", 0.0014, 0.7989, 0.6714], ["O", "9b", 0.0175, 0.1952, 0.1672], ["O", "9b", 0.0123, 0.833, 0.2802], ["O", "9b", 0.0248, 0.1938, 0.7833], ["O", "9b", 0.1349, 0.4752, 0.7121], ["O", "9b", 0.1484, 0.675, 0.2167], ["O", "9b", 0.1699, 0.4862, 0.1032], ["O", "9b", 0.1695, 0.6876, 0.6001]], "relaxed_in": "r²SCAN+U (U = 1 eV on Cr, 1.4 eV on Ti and 1 eV on V)", "starting_structure": "a calculated one from the Materials Project"}, "ground_state": {"method": "r²SCAN+U", "program": "dft", "energy_above_hull_meV_per_atom": 8, "magnetic_order": "ferrimagnetic", "kind_of_order_is_decided_in_this_method": false}, "notes_on_the_results": {"notes": ["Every transition is moved up by 0.83 eV, which makes the least direct gap 1.64 eV, as in HSE06. That is also its band gap, to within 0.02 eV.", "The transition across r²SCAN+U's least direct gap, at the zone-boundary point k = (0, 0.5, 1), is weak: its Kane energy 2|p|²/m is 0.06 eV, as a mean over polarisations (0.00 across c and 0.18 along c). No transition at that point up to 3.0 eV higher has a mean Kane energy of 1 eV. But absorption is strong just above that gap, so the transition across the least direct gap doesn't describe the edge.", "Up to 9 eV, the mean ε₂, smoothed by 0.1 eV, has 6 peaks, of which the lowest in energy and the most prominent are 1.1 at 2.5 eV, 0.48 at 4.0 eV, 2.4 at 5.0 eV and 2.5 at 6.9 eV.", "Light of 589 nm lies above the direct gap, so the index there is the real part of a complex one, which we haven't tested and which can change fast with the wavelength. The mean index doesn't rise from 656 nm to 486, where it is 1.77 and 1.76, so it has no Abbe number.", "Sunlight (AM1.5G) offers 24.6 mA/cm² above the band gap of 1.63 eV, of which a film 500 nm thick on a mirror, with no reflection at its front, absorbs 16.5. With only the radiative loss of a perfect absorber with that gap, a film's efficiency would be 20.1%. That is as uncertain as the absorption near the edge.", "The shift exceeds the gap that it corrects, so the strength of the absorption near the edge is uncertain. Where that absorption is strong, the index is uncertain too, even at long wavelengths. In a magnet one shift for all transitions is crude, and those within an ion's own shell, which colour many such crystals, are missing.", "The remaining notes are on the crystal's structure and ground state.", "The magnetic order is undecided, since the lowest states are too close to rank with confidence."]}, "run_times": {"this_property": ["HSE06 single point with band energies (36 atoms, 16 k-points, bands at 2 k-points, spin-polarised): 2.0 min on 16 vCPUs (AMD EPYC).", "r²SCAN+U single point with independent-particle optics (36 atoms, 128 k-points, 256 bands, k·p interpolation between the k-points, spin-polarised): 2.1 min on 16 vCPUs (AMD EPYC).", "r²SCAN+U single point with independent-particle optics (36 atoms, 128 k-points, 1 k-point for the optics, 75 empty bands, spin-polarised): 2.0 min on 16 vCPUs (AMD EPYC).", "Together these used 97 vCPU-minutes."]}}